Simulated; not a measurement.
{"series": "Capture at the levels of Se_O in monoclinic ZrO₂", "what_changes": "the charge", "about": "These values are gathered from the members' own records, and the series may have further members that aren't given here. A pair of members is compared in the methods that have both. The methods disagree on it if two put it in opposite orders, each by more than any stated margin, and it's otherwise too close to tell if one is within that margin. Signs are counted likewise. A percentage is null where the mean size is within the margin. Agreement between methods doesn't show that they're right.", "quantities": [{"quantity": "the level above the valence band, in eV", "methods_and_checks": ["DFT, in supercells of 120 to 224 sites, with the screened hybrid HSE06, r²SCAN with 1/ε∞ of exact exchange (DD-r²SCAN), the middle-range hybrid HISS and plain r²SCAN. Each has its own band edges and its own curves, along the line between the two charges' minima. A small v is a vacancy. HSE06's levels passed their lab check, missing 55 measured ones, mostly in Si, Ge and GaN, by 0.13 eV on average (10% of the gap), while HISS's and r²SCAN's failed it. HSE06's differences within a host missed by 0.14 eV, nearly their own mean size, its only three in oxides were about 0.4 eV too shallow, and no gate oxide or silicon nitride was checked."], "members": [{"member": "(+8/+7)", "note": "It lies on site 2 of O's 2 kinds (3 Zr at a mean 2.09 Å in the crystal). +7 is never the stable charge. Its own record has further notes. In Se_O(+8), Se has left its site. In Se_O(+7), Se has left its site.", "HSE06": 1.2, "DD-r²SCAN": 1.46, "HISS": 1.82}, {"member": "(+6/+5)", "note": "It lies on site 1 of O's 2 kinds (4 Zr at a mean 2.21 Å in the crystal). +5 is never the stable charge. Its own record has further notes. In Se_O(+6), Se has left its site. In Se_O(+5), Se has left its site.", "HSE06": 0.93, "DD-r²SCAN": 1.19, "HISS": 1.42, "r²SCAN": 0.02}, {"member": "(+5/+4)", "note": "It lies on site 1 of O's 2 kinds (4 Zr at a mean 2.21 Å in the crystal). +5 is never the stable charge. Its own record has further notes. In Se_O(+5), Se has left its site. In Se_O(+4), Se has left its site. It's outside the gap in r²SCAN.", "DD-r²SCAN": 0.58, "HISS": 0.63, "r²SCAN": -0.31}, {"member": "(+3/+2)", "note": "It lies on site 2 of O's 2 kinds (3 Zr at a mean 2.09 Å in the crystal). +3 is never the stable charge. Its own record has further notes. In Se_O(+3), Se has left its site. In Se_O(+2), Se has left its site.", "HSE06": 1.38, "DD-r²SCAN": 1.71, "HISS": 1.8, "r²SCAN": 0.71}, {"member": "(+2/+1)", "note": "It lies on site 2 of O's 2 kinds (3 Zr at a mean 2.09 Å in the crystal). +1 is never the stable charge. Its own record has further notes. In Se_O(+2), Se has left its site. In Se_O(+1), Se has left its site.", "HSE06": 2.74, "DD-r²SCAN": 2.97, "HISS": 3.29, "r²SCAN": 1.82}, {"member": "(+1/0)", "note": "It lies on site 2 of O's 2 kinds (3 Zr at a mean 2.09 Å in the crystal). +1 is never the stable charge. Its own record has further notes. In Se_O(+1), Se has left its site.", "HSE06": 2.01, "DD-r²SCAN": 2.33, "HISS": 2.5, "r²SCAN": 1.32}, {"member": "(0/-1)", "note": "It lies on site 2 of O's 2 kinds (3 Zr at a mean 2.09 Å in the crystal). It's outside the gap in r²SCAN.", "HSE06": 5.05, "DD-r²SCAN": 5.48, "HISS": 5.77, "r²SCAN": 4.2}]}, {"quantity": "the mean of the two charges' relaxation energies, in eV", "methods_and_checks": ["DFT, in supercells of 120 to 224 sites, with the screened hybrid HSE06, r²SCAN with 1/ε∞ of exact exchange (DD-r²SCAN), the middle-range hybrid HISS and plain r²SCAN. Each has its own band edges and its own curves, along the line between the two charges' minima. A small v is a vacancy. These missed their lab check: 20 in HSE06, mostly in GaN, were too large by 0.17 eV on average (53% of their mean), as an offset and not a factor, though changes within a host were good to 28%."], "members": [{"member": "(+8/+7)", "note": "It lies on site 2 of O's 2 kinds (3 Zr at a mean 2.09 Å in the crystal). +7 is never the stable charge. Its own record has further notes. In Se_O(+8), Se has left its site. In Se_O(+7), Se has left its site. r²SCAN's rests on an extended curve.", "HSE06": 2.04, "DD-r²SCAN": 2.16, "HISS": 2.31, "r²SCAN": 1.8}, {"member": "(+6/+5)", "note": "It lies on site 1 of O's 2 kinds (4 Zr at a mean 2.21 Å in the crystal). +5 is never the stable charge. Its own record has further notes. In Se_O(+6), Se has left its site. In Se_O(+5), Se has left its site. r²SCAN's rests on an extended curve.", "HSE06": 2.5, "DD-r²SCAN": 2.58, "HISS": 2.85}, {"member": "(+5/+4)", "note": "It lies on site 1 of O's 2 kinds (4 Zr at a mean 2.21 Å in the crystal). +5 is never the stable charge. Its own record has further notes. In Se_O(+5), Se has left its site. In Se_O(+4), Se has left its site. r²SCAN's rests on an extended curve.", "DD-r²SCAN": 0.9, "HISS": 0.99, "r²SCAN": 0.71}, {"member": "(+3/+2)", "note": "It lies on site 2 of O's 2 kinds (3 Zr at a mean 2.09 Å in the crystal). +3 is never the stable charge. Its own record has further notes. In Se_O(+3), Se has left its site. In Se_O(+2), Se has left its site.", "HSE06": 0.99, "DD-r²SCAN": 1.03, "HISS": 1.1}, {"member": "(+2/+1)", "note": "It lies on site 2 of O's 2 kinds (3 Zr at a mean 2.09 Å in the crystal). +1 is never the stable charge. Its own record has further notes. In Se_O(+2), Se has left its site. In Se_O(+1), Se has left its site.", "HSE06": 1.95, "DD-r²SCAN": 2.03, "HISS": 2.15, "r²SCAN": 1.8}, {"member": "(+1/0)", "note": "It lies on site 2 of O's 2 kinds (3 Zr at a mean 2.09 Å in the crystal). +1 is never the stable charge. Its own record has further notes. In Se_O(+1), Se has left its site.", "HSE06": 1.12, "DD-r²SCAN": 1.14, "HISS": 1.22, "r²SCAN": 0.96}, {"member": "(0/-1)", "note": "It lies on site 2 of O's 2 kinds (3 Zr at a mean 2.09 Å in the crystal). HSE06's, DD-r²SCAN's, HISS's and r²SCAN's rest on an extended curve.", "HSE06": 0.75, "DD-r²SCAN": 0.77, "HISS": 0.83}]}, {"quantity": "the classical barrier to capturing an electron, in eV, where the level is in the gap and the curves give one under 2.5", "methods_and_checks": ["DFT, in supercells of 120 to 224 sites, with the screened hybrid HSE06, r²SCAN with 1/ε∞ of exact exchange (DD-r²SCAN), the middle-range hybrid HISS and plain r²SCAN. Each has its own band edges and its own curves, along the line between the two charges' minima. A small v is a vacancy. These missed their lab check: half of 16 in HSE06 were 0.12 to 2.3 eV where the measured activation energy is under 0.09, so a high one doesn't show that the real capture is slow."], "members": [{"member": "(+8/+7)", "note": "It lies on site 2 of O's 2 kinds (3 Zr at a mean 2.09 Å in the crystal). +7 is never the stable charge. Its own record has further notes. In Se_O(+8), Se has left its site. In Se_O(+7), Se has left its site. HISS's rests on an extended curve."}, {"member": "(+6/+5)", "note": "It lies on site 1 of O's 2 kinds (4 Zr at a mean 2.21 Å in the crystal). +5 is never the stable charge. Its own record has further notes. In Se_O(+6), Se has left its site. In Se_O(+5), Se has left its site. HSE06's is not found, as the level stops moving."}, {"member": "(+5/+4)", "note": "It lies on site 1 of O's 2 kinds (4 Zr at a mean 2.21 Å in the crystal). +5 is never the stable charge. Its own record has further notes. In Se_O(+5), Se has left its site. In Se_O(+4), Se has left its site. HSE06's is over 2.5."}, {"member": "(+3/+2)", "note": "It lies on site 2 of O's 2 kinds (3 Zr at a mean 2.09 Å in the crystal). +3 is never the stable charge. Its own record has further notes. In Se_O(+3), Se has left its site. In Se_O(+2), Se has left its site."}, {"member": "(+2/+1)", "note": "It lies on site 2 of O's 2 kinds (3 Zr at a mean 2.09 Å in the crystal). +1 is never the stable charge. Its own record has further notes. In Se_O(+2), Se has left its site. In Se_O(+1), Se has left its site. HSE06's, HISS's and r²SCAN's rest on an extended curve.", "r²SCAN": 0.05}, {"member": "(+1/0)", "note": "It lies on site 2 of O's 2 kinds (3 Zr at a mean 2.09 Å in the crystal). +1 is never the stable charge. Its own record has further notes. In Se_O(+1), Se has left its site. DD-r²SCAN's and HISS's rest on an extended curve."}, {"member": "(0/-1)", "note": "It lies on site 2 of O's 2 kinds (3 Zr at a mean 2.09 Å in the crystal). HSE06's, DD-r²SCAN's and HISS's rest on an extended curve.", "HSE06": 0.07, "DD-r²SCAN": 0.01, "HISS": 0.06}]}, {"quantity": "the classical barrier to capturing a hole, in eV, where the level is in the gap and the curves give one under 2.5", "methods_and_checks": ["DFT, in supercells of 120 to 224 sites, with the screened hybrid HSE06, r²SCAN with 1/ε∞ of exact exchange (DD-r²SCAN), the middle-range hybrid HISS and plain r²SCAN. Each has its own band edges and its own curves, along the line between the two charges' minima. A small v is a vacancy. These missed their lab check: half of 16 in HSE06 were 0.12 to 2.3 eV where the measured activation energy is under 0.09, so a high one doesn't show that the real capture is slow."], "members": [{"member": "(+8/+7)", "note": "It lies on site 2 of O's 2 kinds (3 Zr at a mean 2.09 Å in the crystal). +7 is never the stable charge. Its own record has further notes. In Se_O(+8), Se has left its site. In Se_O(+7), Se has left its site.", "DD-r²SCAN": 0.08, "HISS": 0.04}, {"member": "(+6/+5)", "note": "It lies on site 1 of O's 2 kinds (4 Zr at a mean 2.21 Å in the crystal). +5 is never the stable charge. Its own record has further notes. In Se_O(+6), Se has left its site. In Se_O(+5), Se has left its site."}, {"member": "(+5/+4)", "note": "It lies on site 1 of O's 2 kinds (4 Zr at a mean 2.21 Å in the crystal). +5 is never the stable charge. Its own record has further notes. In Se_O(+5), Se has left its site. In Se_O(+4), Se has left its site.", "DD-r²SCAN": 0.02, "HISS": 0.03}, {"member": "(+3/+2)", "note": "It lies on site 2 of O's 2 kinds (3 Zr at a mean 2.09 Å in the crystal). +3 is never the stable charge. Its own record has further notes. In Se_O(+3), Se has left its site. In Se_O(+2), Se has left its site.", "HSE06": 0.06, "r²SCAN": 0.0}, {"member": "(+2/+1)", "note": "It lies on site 2 of O's 2 kinds (3 Zr at a mean 2.09 Å in the crystal). +1 is never the stable charge. Its own record has further notes. In Se_O(+2), Se has left its site. In Se_O(+1), Se has left its site.", "r²SCAN": 0.0}, {"member": "(+1/0)", "note": "It lies on site 2 of O's 2 kinds (3 Zr at a mean 2.09 Å in the crystal). +1 is never the stable charge. Its own record has further notes. In Se_O(+1), Se has left its site. HSE06's, DD-r²SCAN's and HISS's rest on an extended curve.", "r²SCAN": 0.08}, {"member": "(0/-1)", "note": "It lies on site 2 of O's 2 kinds (3 Zr at a mean 2.09 Å in the crystal). HSE06's is over 2.5."}]}]}